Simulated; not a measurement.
{"material": "amorphous Si oxynitride with 19% N", "nominal_atomic_percent": {"N": 12.28, "O": 52.34, "Si": 35.38}, "how_its_cells_were_made": "The learned potential PET-MAD-S 1.6 cooled 6 melts of about 98 atoms (starting temperature 3900 to 4500 K) at 86 to 99 K/ps, with its pressure corrected to DFT's, to 45% of their starting temperature, and then to 300 K in a few ps. VASP, in r²SCAN+rVV10 without spin, then relaxed each glass's atoms and volume at 0 K. Springs kept the hot anions from pairing. So fast a quench leaves more disorder than a real glass has, and the composition may really crystallise or unmix.", "cell": "Number 2 of 6. One cell's values scatter about the glass's.", "atoms_in_the_cell": {"N": 12, "O": 52, "Si": 35}, "structure": {"method": "A learned potential's quench, last relaxed in r²SCAN+rVV10 by our DFT code.", "cubic_cell_side_angstrom": 10.97, "positions_angstrom": {"N": [[2.03, 2.46, 6.69], [0.01, 1.14, 7.99], [6.25, 10.39, 5.15], [2.22, 9.15, 9.24], [5.77, 3.85, 2.54], [4.37, 1.39, 2.36], [8.26, 5.16, 1.95], [2.72, 1.24, 9.48], [10.36, 7.21, 2.31], [9.79, 10.02, 2.79], [6.13, 10.46, 0.9], [9.84, 1.87, 3.24]], "O": [[8.6, 2.38, 8.49], [1.11, 0.48, 3.49], [3.62, 3.67, 8.9], [3.11, 7.13, 10.72], [1.82, 3.69, 10.66], [0.03, 9.48, 7.72], [6.02, 2.12, 4.5], [7.73, 8.39, 1.7], [8.7, 0.72, 0.91], [4.8, 7.4, 8.44], [1.56, 6.11, 3.61], [9.08, 8.22, 8.83], [3.92, 5.65, 1.67], [10.34, 2.94, 5.67], [1.25, 3.29, 3.65], [10.96, 3.76, 8.02], [6.28, 8.21, 10.37], [2.21, 10.87, 7.28], [2.28, 7.85, 2.0], [10.61, 10.69, 5.45], [8.84, 6.44, 10.68], [4.26, 9.4, 6.68], [10.8, 4.63, 1.15], [1.87, 8.46, 6.39], [6.75, 9.03, 7.94], [3.7, 0.68, 5.29], [4.7, 10.06, 9.29], [3.77, 6.88, 5.95], [1.08, 4.83, 5.78], [7.95, 10.38, 9.84], [0.85, 8.78, 3.94], [3.43, 10.54, 0.5], [10.43, 2.65, 10.3], [4.7, 2.45, 6.87], [2.46, 6.49, 8.31], [10.28, 4.96, 3.71], [6.28, 3.57, 8.62], [8.1, 3.97, 10.45], [8.76, 10.53, 7.38], [6.77, 1.7, 10.37], [4.73, 5.1, 7.23], [7.51, 0.65, 3.11], [3.74, 3.14, 4.45], [8.26, 1.4, 5.45], [9.88, 8.81, 0.28], [6.16, 5.41, 0.33], [4.3, 3.32, 0.31], [4.93, 8.09, 1.59], [0.42, 7.15, 9.87], [0.82, 2.09, 1.42], [3.75, 9.19, 4.37], [8.09, 3.72, 4.27]], "Si": [[0.65, 3.48, 6.55], [3.58, 7.2, 1.29], [1.01, 7.51, 2.95], [4.99, 4.56, 1.13], [8.97, 0.56, 2.5], [9.84, 7.65, 10.12], [9.95, 5.52, 2.23], [7.34, 4.21, 2.97], [3.22, 10.49, 9.83], [3.9, 6.44, 7.51], [1.77, 1.29, 7.95], [0.86, 4.78, 4.19], [8.16, 9.53, 8.49], [4.9, 2.53, 3.44], [0.44, 3.3, 0.42], [0.58, 1.94, 3.0], [9.15, 2.5, 4.69], [4.65, 0.18, 1.38], [6.95, 0.78, 4.65], [7.43, 2.88, 9.47], [2.02, 7.45, 9.58], [3.13, 2.87, 10.19], [10.31, 10.78, 7.06], [9.39, 8.62, 1.83], [5.55, 8.7, 8.96], [7.8, 5.33, 0.27], [7.38, 0.34, 0.04], [4.86, 3.66, 7.89], [10.2, 2.48, 8.71], [3.51, 2.2, 5.78], [3.36, 8.41, 5.74], [0.12, 10.22, 3.96], [4.65, 10.31, 5.33], [6.3, 8.73, 0.93], [1.63, 9.42, 7.65]]}}, "density": {"method": "The volume that VASP's r²SCAN+rVV10 gave after the learned potential's quench.", "known_error": "It was 4% from the measured density (root mean square) in 45 oxide glasses and dense films.", "g_per_cm3": 2.49}, "thermal_conductivity": {"method": "Calculated by the harmonic theory of Allen and Feldman, in r²SCAN+rVV10 without spin, by our plane-wave PAW DFT code. That relaxed the cell's atoms again at its volume, to 0.003 eV/Å, and found its force constants by perturbation theory, at 500 eV and Γ. They were interpolated to 4×4×4 wavevectors, with the long-ranged forces of the Born charges. A mode's diffusivity sums its couplings to the others by the heat flux, and we gave that sum's delta function a Gaussian's standard deviation of 1.6 meV, which is four spacings of the lower half of the modes. The modes have Bose–Einstein statistics, and the structure is frozen at every temperature. Anharmonicity, the long free paths of sound waves, any electrons' heat and a film's interfaces are left out.", "known_error": "It usually reads low, and it failed its check on films. For about 55 bulk oxide glasses at room temperature, it gave a median 0.8 of the measured value, and 0.65 to 1.1 for eight in ten. About a quarter of those were measured as diffusivities, which we multiplied by our own heat capacities. For 19 oxide and nitride films the median was 0.8 too, but that range was 0.5 to 1.6, and it predicted the changes between one laboratory's films no better than assuming none. In–Zn and In–Ga–Zn oxides read 0.45 to 0.75, and no oxide of Hf or Zr could be checked. Other temperatures are nearly unchecked, and the cold values can be much lower still, as Si₃N₄'s was at 100 K.", "at_300_k_w_per_m_k": 0.974, "along_x_y_and_z_at_300_k_w_per_m_k": [1.05, 1.0, 0.867], "by_temperature_w_per_m_k": {"100 K": 0.427, "150 K": 0.635, "200 K": 0.784, "250 K": 0.892, "300 K": 0.974, "400 K": 1.09, "500 K": 1.15, "600 K": 1.2}}, "dielectric_response": {"method": "Perturbation theory in r²SCAN+rVV10 by our DFT code, on a shifted 2×2×2 mesh, with the ions' part from the harmonic modes at Γ. One soft mode can dominate that part in a cell.", "known_error": "These weren't themselves checked against measurements. In 356 oxide cells both constants were a median 2% above those of a method in VASP, whose static constant erred by about 25% against measured oxides. That one was 1.6 to 1.8 times too high for five of nine films with much La or Zr, and only 0.4 to 0.6 of the four highest measured constants, those of Nb₂O₅, SrTa₂O₆, LaLuO₃ and a bismuth borate.", "electronic_dielectric_constant": 2.54, "static_dielectric_constant": 4.79, "mean_born_charges_e": {"N": -1.97, "O": -1.69, "Si": 3.18}}, "run_times": ["r²SCAN+rVV10 relaxation, perturbation theory with a field and Allen–Feldman sums in our DFT code (99 atoms): 349 s on 16 vCPUs (AMD EPYC)."]}